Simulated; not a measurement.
{"formula": "LiTa6O15", "space_group": "Pmc2_1", "property": "relaxed structure and formation energy", "method": {"name": "r²SCAN", "program": "dft", "known_error": "On oxides and halides in our tests, it missed measured formation enthalpies by 0.07 eV per atom and volumes by 1% on average. Its competing phases and elements may have used any of our builds. Put on one zero, their energies agreed within 0.13 meV per atom in nine of ten, but about one magnetic run in fifty ended in another state."}, "notes": ["In our tests the cohesive energies of 22 transition metals missed by 0.4 eV per atom on average, and a compound carries its elements' errors in proportion.", "A label such as Ta1 counts that element's sites, in the structure's order.", "The formation energy is relative to bcc Li, bcc Ta and O₂ molecules.", "Its gap is called direct or indirect in the zone of the magnetic cell, which is twice as large as the crystal's primitive cell and folds its bands.", "r²SCAN can choose the wrong magnetic order, or give one to a crystal that really has none."], "caution": "Some of these results are doubtful; see the notes after them.", "structure": {"cell": {"a": 3.865, "b": 8.983, "c": 16.851}, "sites": [["Li", "2a", 0, 0.1543, 0.0209], ["Ta", "2b", 0.5, 0.0486, 0.1362], ["Ta", "2b", 0.5, 0.1842, 0.8254], ["Ta", "2b", 0.5, 0.1867, 0.4428], ["Ta", "2b", 0.5, 0.3157, 0.6321], ["Ta", "2b", 0.5, 0.3966, 0.0131], ["Ta", "2b", 0.5, 0.3992, 0.252], ["O", "2a", 0, 0.0527, 0.1258], ["O", "2a", 0, 0.1879, 0.4431], ["O", "2a", 0, 0.1778, 0.8197], ["O", "2a", 0, 0.3154, 0.6345], ["O", "2a", 0, 0.3771, 0.0192], ["O", "2b", 0.5, 0.0039, 0.8891], ["O", "2b", 0.5, 0.13, 0.558], ["O", "2b", 0.5, 0.1277, 0.7073], ["O", "2b", 0.5, 0.1807, 0.0442], ["O", "2b", 0.5, 0.1984, 0.2159], ["O", "2b", 0.5, 0.3352, 0.9053], ["O", "2b", 0.5, 0.3385, 0.3573], ["O", "2b", 0.5, 0.3861, 0.5142], ["O", "2b", 0.5, 0.3861, 0.7528], ["O", "2b", 0.5, 0.4525, 0.135]], "relaxed_in": "r²SCAN", "before_relaxation": {"source": "a calculated one from the Materials Project", "space_group": "Pmc2_1", "cell": {"a": 3.885, "b": 9.062, "c": 17.034}, "sites": [["Li", "2a", 0, 0.0471, 0], ["Ta", "2b", 0.5, 0.0527, 0.1378], ["Ta", "2b", 0.5, 0.1792, 0.8265], ["Ta", "2b", 0.5, 0.1979, 0.4431], ["Ta", "2b", 0.5, 0.3114, 0.6311], ["Ta", "2b", 0.5, 0.3886, 0.0131], ["Ta", "2b", 0.5, 0.4051, 0.2499], ["O", "2a", 0, 0.0508, 0.1248], ["O", "2a", 0, 0.1704, 0.4448], ["O", "2a", 0, 0.1736, 0.819], ["O", "2a", 0, 0.3116, 0.6348], ["O", "2a", 0, 0.4025, 0.0165], ["O", "2b", 0.5, 0.0037, 0.8924], ["O", "2b", 0.5, 0.1244, 0.5569], ["O", "2b", 0.5, 0.1243, 0.7073], ["O", "2b", 0.5, 0.1827, 0.0448], ["O", "2b", 0.5, 0.2018, 0.2168], ["O", "2b", 0.5, 0.3296, 0.9051], ["O", "2b", 0.5, 0.3413, 0.3565], ["O", "2b", 0.5, 0.3808, 0.5139], ["O", "2b", 0.5, 0.3828, 0.7528], ["O", "2b", 0.5, 0.4556, 0.1353]]}}, "values": {"formation_energy_eV_per_atom": -2.951, "cohesive_energy_eV_per_atom": 7.13, "band_gap_eV": 1.49, "gap_is_direct": true, "least_direct_gap_eV": 1.49, "density_g_per_cm3": 7.56, "volume_Å3_per_atom": 13.3, "magnetic_order": "antiferromagnetic", "kind_of_order_is_decided_in_this_method": true, "net_moment_μB_per_formula_unit": 0.0, "dimensions_of_bonding": 3, "is_polar": true, "nearest_neighbours_Å": {"Ta–O": 1.86, "Li–O": 1.99}, "neighbours": {"Li": "4 O (3 at 1.99 and 1 at 2.00 Å) [LiO₄, all to one side, with angles of 83, 118 and 153°]", "Ta1 and Ta5": "6 O at 1.90 to 2.11 Å [TaO₆ octahedron, uneven bonds, angles 76 to 107°]", "Ta2 and Ta3": "6 O at 1.91 to 2.19 Å [TaO₆ octahedron, uneven bonds, angles 70 to 109°]", "Ta4": "7 O at 1.93 to 2.13 Å [TaO₇ pentagonal bipyramid]", "Ta6": "4 O at 1.86 to 2.03 Å [TaO₄ square, angles 77 to 107°]", "O1 and O5": "2 Ta at 1.94 Å and 1 Li at 1.99 to 2.00 Å", "O2, O3, O4 and O6": "2 Ta at 1.93 to 1.94 Å (173 to 179° apart)", "O7, O8 and O13": "3 Ta at 1.95 to 2.16 Å", "O9": "2 Ta at 1.95 and 2.01 Å and 2 Li at 1.99 Å", "O10, O11 and O12": "2 Ta at 1.86 to 1.98 Å (152 to 154° apart)", "O14 and O15": "3 Ta at 1.93 to 2.19 Å"}, "shortest_distances_of_other_pairs_Å": {"Li–Ta": 2.9, "Ta–Ta": 3.26, "Li–Li": 3.87}, "energy_above_hull_meV_per_atom": null}, "notes_on_the_results": {"notes": ["A learned potential took the first steps in at least one of the crystal's relaxations, and DFT finished the one that gave this structure. No distortion of lower symmetry was looked for, except any that an order of spins or orbitals brings, so the crystal may be unstable against one.", "The energy above the hull has no value, since the competing phases weren't searched for spins that no one atom holds, which could lower them too. Nor were the elements, so the formation energy may be too low. The crystal's state without spin lies at least 91 meV per atom above the hull, by our list of measured and predicted phases in the same method, and perhaps much more.", "The crystal's relaxation moved far from the starting structure.", "Through its 4 O, Li shares edges with 4 Ta, and corners with 2 Li (Li–O–Li 153°). Through its 4 to 7 O, each Ta shares edges with 0 to 2 Li and 1 to 5 Ta, and corners with 2 to 6 Ta.", "The spin density's absolute value adds up to 0.66 μB per formula unit, and the moments within atomic spheres, without their signs, to 0.19. Before it's relaxed, this state lies 3.5 meV per atom below the one without spin, and 3.4 on a finer k-mesh. DFT often gives a crystal a spread spin that the real one lacks, so that spin, and any gap that it opens, may not be real.", "Its bands and formation energy have no values with spin–orbit coupling, since the further runs for that didn't find the crystal's gap again, even without the coupling. In r²SCAN their gaps are 1.37 eV with it and 1.41 eV without it, on their own k-mesh.", "Where a spin is spread over several atoms, as here, the gap in r²SCAN was typically about half of HSE06's in our tests.", "Another pattern of the spins is too close in energy to rank, so the pattern is in doubt, and with it the bands near the Fermi level."]}, "run_times": {"relaxation_and_ground_state": ["The learned potential PET-MAD, first guess at the structure, which DFT may not use (44 atoms): 22 s on 4 vCPUs (AMD EPYC).", "r²SCAN single point, 17 runs: from 14 s (44 atoms, 36 k-points, light settings) to 51 s (88 atoms, 16 k-points, spin-polarised, light settings) on 16 vCPUs (AMD EPYC), summing to 7.2 min.", "r²SCAN relaxation, 2 runs (44 atoms): 76 s (80 k-points, 7 steps) and 91 s (36 k-points, spin-polarised, 9 steps) on 16 vCPUs (AMD EPYC).", "r²SCAN single point, 3 runs (88 atoms, spin-polarised): from 4.2 min to 7.0 min (both of those: 80 k-points) on 16 vCPUs (Intel Xeon), summing to 16 min.", "r²SCAN single point, 14 runs: from 65 s (44 atoms, 48 k-points, light settings) to 6.9 min (88 atoms, 24 k-points, spin-polarised, light settings) on 4 vCPUs (Intel Xeon), summing to 58 min.", "r²SCAN relaxation (88 atoms, 80 k-points, spin-polarised, 6 steps): 11 min on 16 vCPUs (Intel Xeon).", "r²SCAN single point with band energies, 3 runs (88 atoms, spin-polarised): from 6.3 min (12 k-points, bands at 13 k-points) to 11 min (80 k-points, bands at 19 k-points) on 16 vCPUs (Intel Xeon), summing to 24 min.", "r²SCAN+SOC single point with band energies (88 atoms, 12 k-points, bands at 13 k-points): 2.1 h on 16 vCPUs (Intel Xeon).", "Together these used 53 vCPU-hours."]}}